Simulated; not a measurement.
{"formula": "KBiF6", "space_group": "Ia-3", "property": "orbital make-up of the electronic states", "method": {"name": "r²SCAN, with Löwdin's projections of the states", "program": "our DFT code", "known_error": "In our tests on 61 crystals, our DFT code and VASP agreed within 0.05 eV on a centre and 1 point on a share nine times in ten, but another choice of orbitals often changes a share by 10 to 60% of itself, and typically moves a centre by 0.1 eV, or by 0.3 for an early metal's d and 0.7 for a metal's p."}, "notes": ["Our DFT code projects the states on free atoms' orbitals, made orthogonal by Löwdin's method, and our own script averages over energy, so counts and shares are approximate.", "A shell's centre is the mean energy of the middle 80% of its filled states, over all its element's atoms, and its marks are the means around their 10% and 90% points. Its count includes its share of the bonds, so a formally empty shell has one too.", "What a shell has below the lowest energy that is counted, as in the 2s bands of N, O and F, is left out, so its count can be short.", "Energies are from the valence-band top, and states are counted down to −12 eV, or −17 for K 3p and Bi 6s. A shell may have gaps between its marks, so its centre is a mean and needn't be a level. Weight in a distant band can pull a mark far out, and the centre too.", "The shares of the highest filled and the lowest empty state are means over any states that are degenerate with them. Those within 0.3 eV can differ, since a flatter band nearby can outweigh that state.", "The rest of the states lies in shells that aren't named, such as most elements' outer s, or in no orbital, as between the atoms. Most metals' empty p shells aren't projected on, so their neighbours' counts and shares take in part of that weight.", "These states are calculated without spin–orbit coupling, which would split Bi 6p.", "The remaining notes are on the crystal's structure and ground state.", "The gap of a halide in r²SCAN is typically 25 to 35% too narrow, by our tests."], "values": {"filled_shells": {"K 3p": {"electrons_per_atom": 6.0, "centre_eV": -8.39, "lower_mark_eV": -8.5, "upper_mark_eV": -8.2}, "Bi 6s": {"electrons_per_atom": 0.9, "centre_eV": -7.21, "lower_mark_eV": -7.5, "upper_mark_eV": -7.1}, "Bi 6p": {"electrons_per_atom": 0.8, "centre_eV": -2.85, "lower_mark_eV": -3.0, "upper_mark_eV": -1.9}, "F 2p": {"electrons_per_atom": 5.6, "centre_eV": -0.91, "lower_mark_eV": -3.0, "upper_mark_eV": -0.1}}, "shares_within_0.3_eV_of_the_valence_band_top_percent": {"F 2p": 100}, "shares_within_0.3_eV_of_the_conduction_band_bottom_percent": {"F 2p": 51, "Bi 6s": 36, "the rest": 13}, "shares_of_the_highest_filled_state_percent": {"F 2p": 100}, "shares_of_the_lowest_empty_state_percent": {"F 2p": 47, "Bi 6s": 32, "the rest": 20}}, "structure": {"cell": {"a": 10.32}, "sites": [["K", "8a", 0, 0, 0], ["Bi", "8b", 0.25, 0.25, 0.25], ["F", "48e", 0.1014, 0.14, 0.3093]], "relaxed_in": "r²SCAN", "starting_structure": "a calculated one from the Materials Project"}, "ground_state": {"method": "r²SCAN", "program": "our DFT code", "energy_above_hull_meV_per_atom": 0, "magnetic_order": "none"}, "notes_on_the_results": {"notes": ["The highest energy at which K 3p holds most of the states is −8.31 eV, and the next band begins 1.00 eV above that."]}, "run_times": {"this_property": ["Our DFT code, r²SCAN single point with density of states (32 atoms, 4×4×4 k-mesh, 8×8×8 k-mesh for the density of states): 37 s on 16 vCPUs (AMD EPYC)."]}}